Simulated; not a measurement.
{"formula": "TlHg3Cl7", "space_group": "C2/m", "property": "band gap", "method": {"name": "HSE06, without phonons or spin–orbit coupling, but for the values that name the coupling", "program": "dft", "known_error": "In our tests on 150 semiconductors to which it gave 1 to 4 eV, HSE06 missed the measured gap by 0.3 eV on average, and was up to about 1 eV too narrow in ionic ones."}, "notes": ["The change that spin–orbit coupling makes to the gap is from HSE06 made self-consistent with it.", "In our tests on five halides of Tl or Pb, HSE06's gap with the coupling was 0.4 to 1.0 eV narrower than the measured one.", "Coordinates of k are in the reciprocal axes of the conventional cell."], "values": {"band_gap_eV": 3.19, "gap_type": "indirect", "valence_top_at": "zone-boundary point k = (0, 0, 0.5)", "conduction_bottom_at": "Γ", "least_direct_gap_eV": 3.82, "least_direct_gap_at": "Γ", "band_gap_with_spin_orbit_eV": 3.2, "least_direct_gap_with_spin_orbit_eV": 3.78}, "structure": {"cell": {"a": 8.617, "b": 10.854, "c": 6.304, "beta": 97.46}, "sites": [["Tl", "2a", 0, 0, 0], ["Hg", "2b", 0, 0.5, 0], ["Hg", "4h", 0, 0.2612, 0.5], ["Cl", "2c", 0, 0, 0.5], ["Cl", "4i", 0.3451, 0, 0.2788], ["Cl", "8j", 0.1608, 0.2808, 0.2232]], "relaxed_in": "r²SCAN+rVV10", "starting_structure": "a calculated one from the Alexandria database"}, "ground_state": {"method": "r²SCAN+rVV10", "program": "dft", "energy_above_hull_meV_per_atom": 22, "band_gap_eV": 2.46, "band_gap_with_spin_orbit_eV": 2.47, "magnetic_order": "none"}, "run_times": {"this_property": ["HSE06 single point with band energies (11 atoms, 36 k-points, bands at 5 k-points): 13 s on 16 vCPUs (AMD EPYC).", "HSE06 single point (11 atoms, 18 k-points): 9 s on 16 vCPUs (Intel Xeon).", "HSE06+SOC single point (11 atoms, 18 k-points): 1.7 min on 16 vCPUs (Intel Xeon).", "Together these used 33 vCPU-minutes."]}}